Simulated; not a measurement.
{"series": "on hydroxylated anatase TiO₂(001), with 4.7 terminal OH per nm²: TiCp(NMe₂)₃ loses one NMe₂ after another, the first as it arrives from the gas", "what_changes": "the number of ligands already lost", "about": "These values are gathered from the members' own records, and the series may have further members that aren't given here. A pair of members is compared in the methods that have both. The methods disagree on it if two put it in opposite orders, each by more than any stated margin, and it's otherwise too close to tell if one is within that margin. Signs are counted likewise. A percentage is null where the mean size is within the margin. Agreement between methods doesn't show that they're right.", "quantities": [{"quantity": "the reaction energy, in eV", "methods_and_checks": ["Plane-wave PAW DFT on slabs in the DFT code, with no zero-point terms. A learned potential proposed the structures, r²SCAN+rVV10 converged them, and any other method is a single point on those. This sort of step missed our check against measurements. Against 4 measured apparent activation energies, of silanes with silica's OH and of water with Al–CH₃, with zero-point terms added, r²SCAN+rVV10 was off by 0.27 eV on average (31% of their mean size), and too low in 2. On the same structures the error was 0.26 eV (30%) in HSE06-D3(BJ), 0.28 eV (33%) in rev-vdW-DF2, 0.48 eV (56%) in RPBE. Of 5 differences over 0.3 eV between those cases, r²SCAN+rVV10 had the right sign in 3, and was off by 0.45 eV (55%) on average. One reference was measured in supercritical CO₂, and one is our slope through two measured rates. No barrier of a metal precursor, or on a nitride, was checked. As a rough test of energies, one molecule's ligand exchanges in r²SCAN+rVV10 released this share of a whole cycle's measured heat, which includes the film's condensation: 72% for Al₂O₃. RPBE has no dispersion term, so can put a state that dispersion binds, as it does a large adsorbed molecule, far too high. The methods' agreement is therefore also counted without it."], "members": [{"member": "0", "note": "Its own record lists a doubt.", "r²SCAN+rVV10": -1.75, "HSE06-D3(BJ)": -1.89, "rev-vdW-DF2": -1.53, "RPBE": -0.54}, {"member": "1", "note": "Its own record lists a doubt.", "r²SCAN+rVV10": 0.01, "HSE06-D3(BJ)": -0.05, "rev-vdW-DF2": -0.01, "RPBE": -0.86}], "agreement": {"margin": 0.03, "all methods but RPBE": {"on_each_member's_sign": {"agree": 1, "disagree": 0, "too_close_to_tell": 1}, "on_each_pair's_order": {"agree": 1, "disagree": 0}}, "all methods": {"on_each_member's_sign": {"agree": 1, "disagree": 0, "too_close_to_tell": 1}, "on_each_pair's_order": {"agree": 0, "disagree": 1}}, "HSE06-D3(BJ) against r²SCAN+rVV10": {"on_each_member's_sign": {"agree": 1, "disagree": 0, "too_close_to_tell": 1}, "on_each_pair's_order": {"agree": 1, "disagree": 0}, "mean_difference": -0.1, "mean_absolute_difference_as_percent_of_the_mean_size": 11.4, "mean_absolute_difference_in_changes_between_members_as_percent_of_their_mean_size": 4.5}, "rev-vdW-DF2 against r²SCAN+rVV10": {"on_each_member's_sign": {"agree": 1, "disagree": 0, "too_close_to_tell": 1}, "on_each_pair's_order": {"agree": 1, "disagree": 0}, "mean_difference": 0.1, "mean_absolute_difference_as_percent_of_the_mean_size": 13.6, "mean_absolute_difference_in_changes_between_members_as_percent_of_their_mean_size": 13.6}, "RPBE against r²SCAN+rVV10": {"on_each_member's_sign": {"agree": 1, "disagree": 0, "too_close_to_tell": 1}, "on_each_pair's_order": {"agree": 0, "disagree": 1}, "mean_difference": 0.17, "mean_absolute_difference_as_percent_of_the_mean_size": 118.2, "mean_absolute_difference_in_changes_between_members_as_percent_of_their_mean_size": 118.2}}}]}